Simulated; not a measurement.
{"formula": "AlV2O4", "space_group": "I4_1/amd", "property": "relaxed structure and formation energy", "method": {"name": "r²SCAN+U (U = 1 eV on V)", "program": "dft", "known_error": "On oxides and halides with a U in our tests, it missed measured formation enthalpies by 0.03 eV per atom and volumes by 1% on average. Its competing phases and elements may have used any of our builds. Put on one zero, their energies agreed within 0.13 meV per atom in nine of ten, but about one magnetic run in fifty ended in another state."}, "notes": ["A learned potential took the relaxation's first steps, and DFT finished it. No distortion of lower symmetry was looked for, except any that an order of spins or orbitals brings, so the crystal may be unstable against one.", "The hull is built from a list of measured and predicted phases of these elements, in the same method. Most of those were relaxed by a learned potential and then loosely by DFT, which in a few left the potential's cell as it was.", "The energies of the metals with a U, and of O₂, F₂ and Cl₂, each have a shift that is fitted to measured formation enthalpies.", "The states at the Fermi level are averaged over about 0.1 eV.", "The formation energy is relative to fcc Al, V's fitted energy and O₂'s fitted energy.", "r²SCAN+U can choose the wrong magnetic order, or give one to a crystal that really has none."], "caution": "Some of these results are doubtful; see the notes after them.", "structure": {"origin_choice": 2, "cell": {"a": 5.807, "c": 8.381}, "sites": [["Al", "4a", 0, 0.75, 0.125], ["V", "8d", 0, 0, 0.5], ["O", "16h", 0, -0.0014, 0.2494]], "relaxed_in": "r²SCAN+U (U = 1 eV on V)", "before_relaxation": {"source": "a calculated one from the Materials Project", "space_group": "I4_1/amd", "origin_choice": 2, "cell": {"a": 5.906, "c": 8.177}, "sites": [["Al", "4a", 0, 0.75, 0.125], ["V", "8d", 0, 0, 0.5], ["O", "16h", 0, 0.001, 0.2474]]}}, "values": {"formation_energy_eV_per_atom": -2.772, "energy_above_hull_meV_per_atom": 0, "band_gap_eV": 0.0, "states_at_fermi_level_per_eV_per_atom": 0.12, "unenhanced_sommerfeld_coefficient_mJ_per_K2_per_mol_of_atoms": 0.27, "density_g_per_cm3": 4.53, "volume_Å3_per_atom": 10.1, "magnetic_order": "antiferromagnetic", "kind_of_order_is_decided_in_this_method": true, "net_moment_μB_per_formula_unit": 0.0, "dimensions_of_bonding": 3, "is_polar": false, "nearest_neighbours_Å": {"Al–O": 1.78, "V–O": 2.06}, "neighbours": {"Al": "4 O at 1.78 Å [AlO₄ tetrahedron]", "V": "6 O (4 at 2.06 and 2 at 2.10 Å) [VO₆ octahedron]", "O": "1 Al at 1.78 Å and 3 V (2 at 2.06 and 1 at 2.10 Å)"}, "shortest_distances_of_other_pairs_Å": {"V–V": 2.9, "Al–V": 3.41, "Al–Al": 3.58}, "lowest_mixture_of_other_formulas": [{"formula": "V5O6", "space_group": "P-1", "share_of_atoms": 0.393, "formation_energy_eV_per_atom": -2.315, "structure_is_from": "our own calculations"}, {"formula": "Al2O3", "space_group": "R-3c", "share_of_atoms": 0.357, "formation_energy_eV_per_atom": -3.397, "structure_is_from": "the Materials Project"}, {"formula": "V3O4", "space_group": "I4_1md", "share_of_atoms": 0.25, "formation_energy_eV_per_atom": -2.413, "structure_is_by_analogy": true}], "energy_above_that_mixture_meV_per_atom": -46}, "measured": ["Measured on AlV2O4 (Fd-3m): volume 9.82 Å³/atom (diffraction)."], "notes_on_the_results": {"notes": ["Through its 4 O, Al shares corners with 12 V. Through its 6 O, V shares edges with 6 V, and corners with 6 Al.", "Another structure of this formula, one from the Materials Project in space group C2/m, lies 2 meV per atom below the crystal, which counts as a tie, and has nearly the same volume.", "The relaxed crystal is itself among the listed phases, one from the Materials Project, and the Materials Project or the COD lists a sample in its space group.", "Occupations of the d shells' natural orbitals, out of 1 for each spin, with U = 1 eV on V: V, majority 0.98, 0.97, 0.54, 0.22, 0.19 and minority 0.18, 0.16, 0.08, 0.07 × 2.", "The electrons with a U may settle in several states, and this is the lowest that a search found in this cell. The orbitals with a U have less symmetry than the starting structure, and the atoms were free to follow.", "It has no gap, as the valence and conduction bands overlap, by at least 0.24 eV.", "The crystal comes out as a metal with its U, which suits insulators: a U favours moments, and an order of charges or orbitals that would open a gap can be missed."]}, "run_times": {"relaxation_and_ground_state": ["r²SCAN+U single point, 10 runs (14 atoms): from 4 s (200 k-points, light settings) to 38 s (6×6×6 k-mesh, spin-polarised, light settings) on 4 vCPUs, summing to 2.3 min.", "r²SCAN+U single point, 7 runs (spin-polarised): from 9 s (28 atoms, 100 k-points, light settings) to 32 s (14 atoms, 200 k-points, light settings) on 16 vCPUs, summing to 2.1 min.", "r²SCAN+U search for the lowest filling of the orbitals, 3 runs (14 atoms, 16 k-points, spin-polarised, light settings): 15 s to 2.5 min each on 4 vCPUs (Intel Xeon), summing to 3.7 min.", "r²SCAN+U relaxation, 4 runs (spin-polarised): from 55 s (14 atoms, 7×7×7 k-mesh, 9 steps) to 90 s (14 atoms, 600 k-points, 4 steps) on 4 vCPUs, summing to 4.7 min.", "r²SCAN+U relaxation (28 atoms, 72 k-points, spin-polarised, 3 steps): 5 s on one H100 GPU.", "r²SCAN+U relaxation, 4 runs (spin-polarised): from 16 s (14 atoms, 7×7×7 k-mesh, 6 steps) to 2.4 min (28 atoms, 72 k-points, 7 steps) on 16 vCPUs, summing to 5.5 min.", "r²SCAN+U single point (14 atoms, 200 k-points, spin-polarised, light settings): 13 s on 16 vCPUs (AMD EPYC).", "r²SCAN+U single point with band energies, 4 runs (14 atoms, 7×7×7 k-mesh, spin-polarised): from 6 s (bands at 20 k-points) to 24 s (bands at 818 k-points) on 16 vCPUs, summing to 50 s.", "Together these used 3.0 vCPU-hours and 5 s of an H100."]}}